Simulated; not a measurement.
{"formula": "Ba3CaMo2O9", "space_group": "C2", "property": "refractive index and optical absorption", "method": {"name": "r²SCAN+U by independent particles, moved to HSE06's gap, without excitons, local fields, phonons or spin–orbit coupling", "program": "dft", "known_error": "We have no test on magnets, and in our tests on 54 other crystals with direct gaps over 1.2 eV, it missed the refractive index measured below the gap by 3% on average."}, "notes": ["Those differ slightly, which adds to the error of any difference between the runs, and can by itself fail a check.", "In a magnet one shift for all transitions is crude, and those within an ion's own shell, which colour many such crystals, are missing.", "The onsets share the error of HSE06's gap. In our one test on a magnet of a 4d or 5d metal HSE06's gap was about 2 eV wider than the measured one, and in 44 magnetic insulators of 3d metals it missed by 0.7 eV on average.", "The remaining notes are on the crystal's structure and ground state.", "The gap in r²SCAN+U may be too narrow, but a U on Mo or W can also open a gap in a crystal that is really a metal.", "r²SCAN+U can choose the wrong magnetic order, or give one to a crystal that really has none.", "A U can give moments to a compound with one d electron that really has none, as it does the metal SrVO₃, and VO₂, whose ions really pair.", "With a U, an order of the d orbitals can distort a crystal far more than it really does."], "caution": "Some of these results are doubtful; see the notes after them.", "structure": {"cell": {"a": 10.27, "b": 5.846, "c": 7.241, "beta": 90.74}, "sites": [["Ba", "2a", 0, 0, 0], ["Ba", "4c", 0.1671, 0.4936, 0.3319], ["Ca", "2b", 0, 0.996, 0.5], ["Mo", "4c", 0.1653, 0.4944, 0.8327], ["O", "2a", 0, 0.5008, 0], ["O", "4c", 0.0874, 0.263, 0.6848], ["O", "4c", 0.0919, 0.7333, 0.6954], ["O", "4c", 0.1796, 0.9895, 0.3193], ["O", "4c", 0.2452, 0.2808, 0.0043]], "relaxed_in": "r²SCAN+U (U = 2.7 eV on Mo)", "starting_structure": "a calculated one from the Alexandria database"}, "values": {"refractive_index_at_long_wavelengths": 2.31, "electronic_permittivity": 5.32, "refractive_index_at_589_nm": 2.29, "refractive_index_at_589_nm_by_polarisation": {"at 13° from c": 2.14, "along b": 1.91, "at 12° from a": 2.92}, "birefringence_at_long_wavelengths": 0.028, "birefringence_at_589_nm": 1.009, "abbe_number": null, "onset_of_direct_absorption_at_1_per_μm_eV": 1.88, "onset_above_band_gap_eV": 0.54, "onset_of_direct_absorption_at_10_per_μm_eV": 1.98, "direct_absorption_at_589_nm_per_μm": 27, "efficiency_of_an_ideal_solar_cell_0.5_μm_thick_by_direct_absorption_percent": 15.0}, "ground_state": {"method": "r²SCAN+U", "program": "dft", "energy_above_hull_meV_per_atom": 10, "magnetic_order": "antiferromagnetic"}, "notes_on_the_results": {"notes": ["Every transition is moved up by 0.35 eV, which makes the least direct gap 1.37 eV, as in HSE06. The band gap in HSE06 is 1.34 eV, and without phonons nothing is absorbed between the two.", "The transition across r²SCAN+U's least direct gap is forbidden or nearly so: its Kane energy 2|p|²/m is under 0.01 eV. No transition at that point up to 3.0 eV higher has a mean Kane energy of 1 eV.", "Direct absorption that is under 1 per μm, but can still matter in a thick piece, begins at the least direct gap of 1.37 eV.", "The polarisations' onsets lie close together: their spread, from where one reaches 1 per μm to where all do, is 0.08 eV.", "Up to 8 eV, the mean ε₂, smoothed, has peaks of 4.5 at 2.1 eV, 1.6 at 2.7 eV and 4.7 at 5.5 eV.", "Light of 589 nm lies above the direct gap, so the index there is the real part of a complex one, which we haven't tested and which can change fast with the wavelength. The mean index doesn't rise from 656 nm to 486, where it is 2.93 and 2.35, so it has no Abbe number.", "Sunlight (AM1.5G) offers 35.1 mA/cm² above the band gap of 1.34 eV, of which a film 500 nm thick on a mirror, with no reflection at its front, absorbs 16.0. With only the radiative loss of a perfect absorber with that gap, a film's efficiency would be 15.0%.", "HSE06 can hold up moments and open a false gap in a compound of a 4d or 5d metal that is really a metal, as many ruthenates and molybdates are.", "The remaining notes are on the crystal's structure and ground state.", "The crystal's relaxation began in space group P-3m1 with 15 atoms in the primitive cell, and didn't keep that symmetry."]}, "run_times": {"this_property": ["HSE06 single point with band energies (30 atoms, 18 k-points, bands at 8 k-points, spin-polarised): 5.8 min on 16 vCPUs (AMD EPYC).", "PBEsol+U single point, 2 runs (30 atoms, 8 k-points, spin-polarised): 19 to 25 s each on 4 vCPUs (AMD EPYC).", "PBEsol+U search for the lowest filling of the orbitals (30 atoms, 8 k-points, spin-polarised, light settings): 3.2 min on 4 vCPUs (AMD EPYC).", "HSE06 single point with band energies (30 atoms, 18 k-points, bands at 8 k-points, spin-polarised): 12 min on 16 vCPUs (AMD EPYC).", "r²SCAN+U single point with independent-particle optics, 2 runs (30 atoms, 90 k-points, spin-polarised): 2.6 min (1 k-point for the optics, 99 empty bands) and 54 min (152 empty bands) on 16 vCPUs (AMD EPYC).", "Together these used 20 vCPU-hours."]}}